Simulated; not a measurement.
{"material": "amorphous Ba₀.₈Ga₀.₂O₀.₉₄N₀.₁ on 4H-SiC", "family": "amorphous insulators on GaN and silicon carbide", "design": {"channel": "4H-SiC", "host": "Ba", "guest": "Ga", "share": 0.2, "nitrogen": 0.1}, "what": "one cell of amorphous Ba₀.₈Ga₀.₂O₀.₉₄N₀.₁", "formula": "Ba37Ga9N5O43", "method": "Quenched from the melt with the learned potential PET-MAD, which also gave the vibrations, and relaxed with its cell in r²SCAN (our DFT code). The gap with vibrations is from one snapshot, so its difference from the gap at rest is noisy. A gap is at Γ. It passes over one filled level for every 20 anions, and up to as many empty ones that are spread over fewer than ten atoms. The optical permittivity is from r²SCAN in VASP.", "check_against_measurements": {"summary": "Barriers for holes were compared with 18 photoemission values from three groups, mostly of simple oxides on GaN. A change of insulator within one group's values was 0.63 eV off, against 1.03 eV for predicting no change, but among the metal oxides alone it was hardly better than predicting no change. Barriers for electrons failed the same check (1.6 eV off, no better than no change), and oxynitrides, the interface's own dipole and the other properties are unchecked.", "properties": {"barrier for holes": {"bar": "missed, with an error in a change of 0.63 eV, where 0.5 was allowed and predicting no change gives 1.03", "least_change_taken_as_resolved": "0.65 eV"}}, "failed": {"barrier for electrons": "an error in a change of 1.63 eV, against a bar of 0.50 and 1.60 for predicting no change"}}, "known_limit": "Against 12 measured cases on GaN and SiC, ten of this method's conduction edges were within about 0.8 eV, as often high as low. MgO's was about 3 eV too low, and that of an oxide of Al and Ti 1.5 eV too high. So a change in the barrier for electrons between insulators was no better than predicting none.", "caveats": ["By our own rule, a cell is partly crystallised if its cations' strongest Bragg peak is over half a perfect crystal's. Glassy ones have 0.15 to 0.4 of it, and some lie between.", "The hybrid's gaps of these glasses can miss those of real films by about 2 eV either way. Silica's is 9.9 eV against a measured 8.9 (Afanas'ev and Stesmans, 2000), and MgO's barriers on GaN are 2.3 eV for holes and 0.1 for electrons, against a measured 1.2 and 2.8 (Supardan and colleagues, 2019)."], "quench_ps": 13.8, "partly_crystallised": false, "gap_ev": {"r2scan": 1.518, "hse06": 2.136, "dielectric_dependent_pbe0": 2.923, "dielectric_dependent_pbe0_with_vibrations": 2.662}, "cations": {"Ba": {"anions_around": 4.811, "median_bond_angstrom": 2.683}, "Ga": {"anions_around": 3.778, "median_bond_angstrom": 1.867}}, "largest_force_left_ev_angstrom": 0.042, "structure_from_learned_potential": {"lattice_angstrom": [[12.697, 0.0, 0.0], [0.0, 12.697, 0.0], [0.0, 0.0, 12.697]], "sites_fractional": [["O", 0.5587, 0.7317, 0.8682], ["Ba", 0.2939, 0.5997, 0.5477], ["Ba", 0.6036, 0.4237, 0.0667], ["Ga", 0.3541, 0.0249, 0.6528], ["Ba", 0.4225, 0.1654, 0.8692], ["Ba", 0.8706, 0.0562, 0.4763], ["O", 0.5895, 0.9524, 0.1803], ["O", 0.3472, 0.2453, 0.0671], ["Ba", 0.0848, 0.8821, 0.2818], ["O", 0.1048, 0.2377, 0.2038], ["Ba", 0.6549, 0.7516, 0.159], ["Ba", 0.7486, 0.6975, 0.89], ["Ba", 0.7294, 0.2673, 0.2828], ["O", 0.2535, 0.1042, 0.7236], ["O", 0.8465, 0.1761, 0.9224], ["Ba", 0.9276, 0.2816, 0.0813], ["O", 0.8677, 0.4089, 0.2458], ["Ba", 0.1668, 0.5975, 0.0689], ["Ba", 0.0658, 0.1636, 0.7646], ["O", 0.2415, 0.7298, 0.9173], ["O", 0.7148, 0.5813, 0.0539], ["O", 0.6795, 0.9122, 0.709], ["N", 0.6612, 0.7293, 0.3673], ["Ga", 0.0764, 0.4154, 0.8972], ["Ba", 0.2711, 0.093, 0.4285], ["O", 0.6654, 0.112, 0.4231], ["Ba", 0.6209, 0.0853, 0.6563], ["Ba", 0.9844, 0.5769, 0.6955], ["Ba", 0.2529, 0.9268, 0.8704], ["O", 0.3368, 0.9268, 0.34], ["O", 0.918, 0.8616, 0.4965], ["Ba", 0.4269, 0.6172, 0.9516], ["O", 0.6521, 0.3508, 0.6078], ["Ba", 0.0096, 0.441, 0.3813], ["Ba", 0.557, 0.9447, 0.3745], ["O", 0.9043, 0.7404, 0.7639], ["Ba", 0.4796, 0.7737, 0.6942], ["O", 0.2881, 0.9173, 0.5702], ["N", 0.6073, 0.6232, 0.5968], ["Ba", 0.5709, 0.9267, 0.923], ["Ga", 0.569, 0.6968, 0.4746], ["O", 0.0387, 0.6172, 0.2798], ["O", 0.3948, 0.1932, 0.3144], ["O", 0.473, 0.6973, 0.1275], ["Ba", 0.5779, 0.4655, 0.7481], ["Ba", 0.7739, 0.7735, 0.6153], ["Ga", 0.3201, 0.8308, 0.4468], ["O", 0.1544, 0.6881, 0.678], ["N", 0.4236, 0.7306, 0.4705], ["Ga", 0.0289, 0.1488, 0.2888], ["Ga", 0.2242, 0.6498, 0.7979], ["Ba", 0.28, 0.3971, 0.7493], ["O", 0.9083, 0.8339, 0.1888], ["Ba", 0.8747, 0.7266, 0.3668], ["Ba", 0.8893, 0.5656, 0.1346], ["O", 0.3163, 0.4726, 0.0917], ["O", 0.1871, 0.751, 0.4364], ["O", 0.0058, 0.3718, 0.7798], ["Ga", 0.7069, 0.2178, 0.942], ["N", 0.4187, 0.391, 0.8795], ["O", 0.2236, 0.5121, 0.3749], ["O", 0.2503, 0.6963, 0.2214], ["O", 0.9028, 0.544, 0.509], ["Ba", 0.5242, 0.2582, 0.4557], ["Ba", 0.3499, 0.8587, 0.1492], ["O", 0.1547, 0.5304, 0.848], ["Ba", 0.0043, 0.8478, 0.9958], ["Ba", 0.1845, 0.1167, 0.0515], ["Ba", 0.7878, 0.9948, 0.1401], ["N", 0.0675, 0.0659, 0.3956], ["Ba", 0.2827, 0.3378, 0.2455], ["O", 0.8843, 0.1245, 0.664], ["O", 0.437, 0.1056, 0.5658], ["O", 0.8936, 0.146, 0.2384], ["Ba", 0.4328, 0.5861, 0.2752], ["O", 0.7718, 0.8784, 0.9759], ["O", 0.6226, 0.1229, 0.8683], ["Ba", 0.8196, 0.301, 0.7294], ["O", 0.1863, 0.3172, 0.9214], ["O", 0.6915, 0.3537, 0.8869], ["O", 0.3746, 0.0177, 0.0022], ["Ga", 0.1732, 0.6428, 0.329], ["O", 0.0101, 0.4609, 0.0159], ["Ba", 0.708, 0.4925, 0.4695], ["O", 0.0595, 0.0031, 0.881], ["O", 0.3518, 0.5972, 0.7463], ["Ba", 0.8421, 0.994, 0.8187], ["O", 0.6813, 0.2271, 0.0885], ["O", 0.5694, 0.4044, 0.2964], ["Ba", 0.4911, 0.1322, 0.1519], ["O", 0.4355, 0.9706, 0.7606], ["Ga", 0.324, 0.366, 0.99], ["Ba", 0.085, 0.8564, 0.5998], ["O", 0.1506, 0.9261, 0.1012]]}, "structure_after_r2scan": {"lattice_angstrom": [[12.433, -0.199, -0.443], [-0.199, 12.92, -0.751], [-0.443, -0.751, 12.983]], "sites_fractional": [["O", 0.5559, 0.7673, 0.9026], ["Ba", 0.3136, 0.6144, 0.5514], ["Ba", 0.5843, 0.4171, 0.0451], ["Ga", 0.3409, 0.0531, 0.6535], ["Ba", 0.4416, 0.1734, 0.8811], ["Ba", 0.8697, 0.0368, 0.4886], ["O", 0.6068, 0.9595, 0.1708], ["O", 0.3465, 0.2479, 0.0647], ["Ba", 0.0739, 0.8592, 0.274], ["O", 0.1233, 0.2431, 0.231], ["Ba", 0.6485, 0.7534, 0.1605], ["Ba", 0.7464, 0.7152, 0.8956], ["Ba", 0.742, 0.2801, 0.2417], ["O", 0.2652, 0.147, 0.7371], ["O", 0.8611, 0.2092, 0.9209], ["Ba", 0.9759, 0.303, 0.0756], ["O", 0.8698, 0.4187, 0.2102], ["Ba", 0.1869, 0.6019, 0.0577], ["Ba", 0.0707, 0.1647, 0.7852], ["O", 0.2631, 0.729, 0.9186], ["O", 0.6798, 0.591, 0.0297], ["O", 0.6805, 0.8848, 0.731], ["N", 0.6295, 0.7172, 0.3604], ["Ga", 0.0689, 0.429, 0.8848], ["Ba", 0.2539, 0.0961, 0.4175], ["O", 0.6634, 0.0671, 0.4608], ["Ba", 0.6061, 0.0442, 0.6546], ["Ba", 0.9935, 0.5643, 0.6846], ["Ba", 0.2756, 0.9144, 0.8527], ["O", 0.3216, 0.9219, 0.3458], ["O", 0.9123, 0.8498, 0.5137], ["Ba", 0.4482, 0.6213, 0.9542], ["O", 0.6501, 0.3596, 0.6078], ["Ba", 0.011, 0.4493, 0.364], ["Ba", 0.5456, 0.9261, 0.362], ["O", 0.9107, 0.7168, 0.7789], ["Ba", 0.4972, 0.7831, 0.7135], ["O", 0.258, 0.9508, 0.5642], ["N", 0.5963, 0.6312, 0.5931], ["Ba", 0.587, 0.9534, 0.9573], ["Ga", 0.5606, 0.7072, 0.4809], ["O", 0.0285, 0.6179, 0.287], ["O", 0.3865, 0.1714, 0.3097], ["O", 0.4507, 0.7089, 0.1328], ["Ba", 0.5694, 0.4593, 0.748], ["Ba", 0.7859, 0.7594, 0.6291], ["Ga", 0.3113, 0.8486, 0.4585], ["O", 0.1724, 0.6908, 0.6865], ["N", 0.4281, 0.7738, 0.5002], ["Ga", 0.0239, 0.1507, 0.2733], ["Ga", 0.2415, 0.6388, 0.7976], ["Ba", 0.2747, 0.375, 0.7484], ["O", 0.8727, 0.7878, 0.2076], ["Ba", 0.8571, 0.7055, 0.3774], ["Ba", 0.8793, 0.5804, 0.1205], ["O", 0.3281, 0.4747, 0.1034], ["O", 0.1845, 0.7555, 0.4453], ["O", 0.0023, 0.3716, 0.7618], ["Ga", 0.7145, 0.2253, 0.933], ["N", 0.4118, 0.3824, 0.8921], ["O", 0.2307, 0.5248, 0.3732], ["O", 0.2378, 0.7018, 0.2312], ["O", 0.8968, 0.5417, 0.4986], ["Ba", 0.5433, 0.2268, 0.4601], ["Ba", 0.3342, 0.8624, 0.1453], ["O", 0.1603, 0.5285, 0.8372], ["Ba", 0.0182, 0.8358, 0.9464], ["Ba", 0.1894, 0.096, 0.0636], ["Ba", 0.8215, 0.9727, 0.1647], ["N", 0.0338, 0.0522, 0.3591], ["Ba", 0.3159, 0.3408, 0.255], ["O", 0.8905, 0.1114, 0.6763], ["O", 0.424, 0.1252, 0.5723], ["O", 0.9015, 0.1639, 0.1902], ["Ba", 0.4209, 0.607, 0.269], ["O", 0.8112, 0.8921, 0.9798], ["O", 0.6492, 0.1119, 0.8489], ["Ba", 0.8114, 0.2891, 0.7275], ["O", 0.1664, 0.3319, 0.9333], ["O", 0.6736, 0.3451, 0.8747], ["O", 0.3747, 0.0122, 0.0075], ["Ga", 0.1701, 0.6458, 0.3333], ["O", 0.0066, 0.4912, 0.9974], ["Ba", 0.6868, 0.485, 0.4703], ["O", 0.0865, 0.9965, 0.876], ["O", 0.3632, 0.5752, 0.7459], ["Ba", 0.8381, 0.012, 0.8318], ["O", 0.6517, 0.2294, 0.0598], ["O", 0.5734, 0.3597, 0.3139], ["Ba", 0.4928, 0.1339, 0.1583], ["O", 0.4274, 0.9856, 0.747], ["Ga", 0.3152, 0.3641, 0.996], ["Ba", 0.0904, 0.8457, 0.6067], ["O", 0.136, 0.9126, 0.1043]]}, "run_times": ["r²SCAN and HSE06 on the channel's crystal in our DFT code (8 atoms): 8 s on 16 vCPUs (Intel Xeon).", "melt, quench and vibrations of the glass with PET-MAD, 6 runs (94 atoms): 1,491 to 1,587 s each on 4 vCPUs (AMD EPYC).", "r²SCAN relaxation of the glass in our DFT code, 6 runs (94 atoms): 520 to 1,796 s each on 16 vCPUs (Intel Xeon).", "levels of the glass in our DFT code, once with HSE06 and twice with dielectric-dependent PBE0, 6 runs (94 atoms): 467 to 1,024 s each on 16 vCPUs (Intel Xeon).", "melt and quench of the insulator on the channel with PET-MAD, 10 runs (272 atoms): 1,124 to 1,626 s each on 16 vCPUs (AMD EPYC).", "r²SCAN relaxation of the stack in our DFT code, 10 runs (368 atoms): 373 to 960 s each on 16 vCPUs (Intel Xeon)."]}